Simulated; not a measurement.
{"formula": "Sc5Si2Sb2", "space_group": "Cmce", "property": "Mössbauer parameters", "of": {"nucleus": "121Sb"}, "method": {"name": "r²SCAN", "program": "dft", "known_error": "In our tests its isomer shifts missed 16 measured ones by 0.5 mm/s on average, and its quadrupole couplings missed 83 measured ones of various elements, three of them Sb's, by 10% in the median."}, "notes": ["The parameters are for atoms at rest. Velocities are for the γ ray of 37.13 keV. The coupling is eQVzz, for the ground level's tabulated quadrupole moment Q of −543 mb (Stone, IAEA, INDC(NDS)-0833, 2021).", "The isomer shift is against InSb, from the density at the nucleus by a straight line that is fitted to the measured shifts of 16 sites. In our tests that line put InSb itself at +0.47 mm/s, and not at zero. How well it ranks similar crystals hasn't been tested.", "Spin–orbit coupling is left out, which can move the gradients at and beside Sb. In our tests it moved some heavy elements' by next to nothing, and Bi's in Bi₂Se₃ by over half."], "structure": {"cell": {"a": 14.245, "b": 7.365, "c": 7.379}, "sites": [["Sc", "4a", 0, 0, 0], ["Sc", "16g", 0.1237, 0.1656, 0.3337], ["Si", "8f", 0, 0.1303, 0.6289], ["Sb", "8d", 0.2061, 0, 0]], "relaxed_in": "r²SCAN", "starting_structure": "a calculated one from the Alexandria database"}, "values": {"sites": {"Sb": {"isomer_shift_mm_per_s": 1.3, "quadrupole_coupling_mm_per_s": 1.33, "Vzz_1e21_V_per_m2": -3.03, "asymmetry": 0.75, "Vzz_axis": "along a (towards a neighbouring Sc)"}}}, "ground_state": {"method": "r²SCAN", "program": "dft", "energy_above_hull_meV_per_atom": 0, "magnetic_order": "none"}, "notes_on_the_results": {"notes": ["By Löwdin's projections, Sb's valence shell holds 1.59 s and 4.07 p electrons, of which the p orbital along the axis of Vzz holds 1.37 electrons, and the two across it 1.35 each on average. These counts move charge from anions to cations, so they compare only between sites with like neighbours, and to about 0.03 electron. In our tests an imbalance of under 0.2 electron followed the gradient poorly. In a few test crystals an s electron was worth about −19 mm/s of shift, and a p electron +1."]}, "run_times": {"this_property": ["r²SCAN single point with electric field gradients, 2 runs (18 atoms): 15 s (300 k-points) and 21 s (560 k-points) on 16 vCPUs (AMD EPYC).", "r²SCAN single point (18 atoms, 300 k-points): 21 s on 16 vCPUs (AMD EPYC).", "Together these used 15 vCPU-minutes."]}}